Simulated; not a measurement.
{"formula": "V2MoSiO6", "space_group": "P1", "property": "spontaneous polarisation and its reversal", "method": {"name": "r²SCAN+U (U = 1 eV on V and 2.7 eV on Mo), with a search for a non-polar structure from which the Berry phase could be followed, at 0 K", "program": "Our DFT code, with our own scripts for that search", "known_error": "The error of these figures isn't known, since our tests against measurement counted no such run."}, "notes": ["Of five far references that were found, DFT was given only the one that a learned potential, PET-OMat, chose after relaxing each itself. No value here is the potential's.", "References were sought only in the crystal's primitive cell. An antipolar order that needs a larger cell wasn't tried, and could lie far lower, even below the crystal.", "The search can miss a real ferroelectric, as in our tests it did NaNO₂, which reverses by turning its groups.", "The remaining notes are on the crystal's structure and ground state.", "In r²SCAN+U, our DFT code puts Mo₂O₃, of which our lists have no measured sample, 0.2 eV per Mo below a mixture of Mo and MoO₂, with the metal at its fitted energy. VASP, whose U acts on other orbitals, puts it 0.1 eV above. So the energy of a reaction in which trivalent Mo changes its valence is unsure by a few tenths of an eV per Mo, which can bear on the energy above the hull.", "The gap in r²SCAN+U may be too narrow, but a U on Mo or W can also open a gap in a crystal that is really a metal.", "r²SCAN+U can choose the wrong magnetic order, or give one to a crystal that really has none."], "caution": "Some of these results are doubtful; see the notes after them.", "structure": {"cell": {"a": 4.942, "b": 4.96, "c": 5.446, "alpha": 90.57, "beta": 116.69, "gamma": 118.88}, "sites": [["V", "1a", 0, 0, 0], ["V", "1a", 0.0035, 0.5105, 0.5127], ["Mo", "1a", 0.3901, 0.6945, 0.0889], ["Si", "1a", 0.3893, 0.1927, 0.5858], ["O", "1a", 0.2149, 0.3947, 0.3304], ["O", "1a", 0.2258, 0.286, 0.7771], ["O", "1a", 0.4897, 0.9409, 0.7787], ["O", "1a", 0.5035, 0.1057, 0.3319], ["O", "1a", 0.8311, 0.5415, 0.7751], ["O", "1a", 0.9332, 0.8231, 0.3318]], "relaxed_in": "r²SCAN+U (U = 1 eV on V and 2.7 eV on Mo)", "starting_structure": "a calculated one from the Alexandria database"}, "values": {"spontaneous_polarisation_μC_per_cm2": null, "switching_barrier_upper_bound_meV_per_atom": null, "polar_well_depth_upper_bound_meV_per_atom": null, "ideal_switching_field_upper_bound_MV_per_cm": null}, "ground_state": {"method": "r²SCAN+U", "program": "our DFT code", "energy_above_hull_meV_per_atom": 107, "magnetic_order": "ferrimagnetic"}, "notes_on_the_results": {"notes": ["This run failed a check, so its figures are only in these notes, as calculated, and aren't given as values. The non-polar structure that was found is so distant that, without a firm path to it, it says little of the polar well.", "No polarisation or barrier is given. The reference is a non-polar structure halfway to the reversed crystal, but its moments aren't the crystal's. Each atom is taken straight to a nearby place of its kind in the reversed copy, so routes on which a group turns far, and most on which layers slide, aren't tried.", "Relaxed with its symmetry held, the reference has space group C2/m, and came out 355 meV per atom above the crystal.", "With its own axes and origin, it has a = 7.478 Å, b = 5.707 Å, c = 5.341 Å and beta = 119.25°, with V at 2a (0, 0, 0), V at 2d (0, 0.5, 0.5), Mo at 2b (0, 0.5, 0), Si at 2c (0, 0, 0.5), O at 4i (0.2508, 0, 0.549) and O at 8j (0.0734, 0.2277, 0.7694).", "The reference lies so high that it says little of how firmly the crystal is polar, and no depth is given for the polar well.", "The search found only far references, which take a large shear, or a shift of over 1.2 Å for some atom or 0.56 Å as a root mean square. A real crystal may well not switch by so long a route.", "With a U this crystal's electrons have several states, which weren't searched again in the reference. That could therefore lie lower, so its energy, the well's depth and the field aren't given as values. Where a reference slides back into the crystal, it is relaxed again from a symmetric filling of the orbitals, which can leave it tens of meV per atom too high.", "The remaining notes are on the crystal's structure and ground state.", "The lowest calculated mixture of competing phases rests on the fitted energy of Mo, with which that metal's compounds are usually off by 0.1 eV for each of its atoms, and seldom by over 0.3. Alloys and other metal-rich compounds of Mo are left out in r²SCAN+U, and one of them might lower the mixture."]}, "run_times": {"this_property": ["The learned potential PET-OMat, screening of polarisation-switching paths (10 atoms, 5 paths): 31 s on 4 vCPUs (AMD EPYC).", "Our DFT code, r²SCAN+U relaxation, 2 runs (10 atoms, spin-polarised): 18 s (180 k-points, 6 steps) and 71 s (210 k-points, 23 steps) on 16 vCPUs (AMD EPYC).", "Our DFT code, r²SCAN+U single point (10 atoms, 384 k-points, spin-polarised): 16 s on 16 vCPUs (AMD EPYC).", "Our DFT code, r²SCAN+U single point with band energies, 2 runs (10 atoms, 384 k-points, spin-polarised): 16 s (bands at 61 k-points) and 30 s (bands at 581 k-points) on 16 vCPUs (AMD EPYC).", "Together these used 42 vCPU-minutes."]}}